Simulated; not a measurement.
{"material": "amorphous Si₉₄Ca₆ oxynitride with 80% N", "nominal_atomic_percent": {"Ca": 2.51, "N": 46.47, "O": 11.62, "Si": 39.4}, "how_its_cells_were_made": "The learned potential PET-MAD-S 1.6 cooled 6 melts of about 100 atoms (starting temperature 3800 to 4200 K) at 84 to 93 K/ps, with its pressure corrected to DFT's, to 45% of their starting temperature, and then to 300 K in a few ps. VASP, in r²SCAN+rVV10 without spin, then relaxed each glass's atoms and volume at 0 K. Springs kept the hot anions from pairing. So fast a quench leaves more disorder than a real glass has, and the composition may really crystallise or unmix.", "cell": "Number 4 of 6. One cell's values scatter about the glass's.", "atoms_in_the_cell": {"Ca": 2, "N": 46, "O": 11, "Si": 39}, "structure": {"method": "A learned potential's quench, last relaxed in r²SCAN+rVV10 by our DFT code.", "cubic_cell_side_angstrom": 10.253, "positions_angstrom": {"Ca": [[6.45, 8.82, 0.42], [7.55, 8.79, 3.88]], "N": [[0.93, 3.18, 5.41], [8.47, 3.55, 9.37], [8.86, 6.07, 7.78], [4.33, 4.59, 4.28], [4.42, 5.81, 1.78], [2.75, 1.16, 6.73], [0.75, 2.42, 0.11], [9.19, 5.88, 0.3], [8.53, 8.36, 1.63], [8.98, 6.08, 3.0], [9.41, 3.26, 3.34], [6.01, 3.87, 0.66], [0.7, 7.52, 9.26], [0.4, 8.1, 3.75], [7.29, 0.73, 9.52], [6.02, 5.41, 6.64], [4.49, 5.12, 9.37], [2.22, 0.1, 9.69], [4.97, 2.3, 2.72], [6.74, 4.54, 3.24], [3.19, 7.41, 10.23], [8.65, 4.88, 5.45], [4.56, 0.37, 8.92], [8.56, 8.82, 8.24], [6.65, 6.04, 9.3], [7.56, 2.25, 1.6], [1.75, 4.95, 9.94], [1.11, 9.93, 1.82], [1.8, 9.86, 4.66], [3.39, 6.37, 7.62], [3.45, 2.64, 0.01], [9.84, 1.16, 8.23], [3.12, 2.18, 4.57], [1.29, 6.57, 1.72], [0.75, 7.7, 6.54], [7.72, 7.67, 5.92], [9.65, 0.06, 0.23], [5.6, 7.28, 3.91], [4.46, 10.04, 4.26], [3.14, 8.13, 2.82], [5.95, 2.63, 8.77], [6.66, 0.32, 6.81], [2.13, 3.42, 2.44], [9.48, 9.95, 5.66], [8.59, 2.34, 6.24], [2.69, 8.86, 7.83]], "O": [[3.98, 0.26, 1.47], [5.86, 2.8, 5.84], [0.99, 5.28, 4.02], [6.76, 6.53, 1.43], [0.2, 3.7, 7.71], [3.6, 3.78, 6.71], [3.39, 7.8, 5.43], [9.16, 0.38, 2.91], [5.81, 8.0, 7.84], [7.32, 1.47, 4.16], [6.28, 9.95, 2.31]], "Si": [[0.37, 6.52, 3.18], [5.7, 5.6, 0.49], [5.38, 6.3, 8.0], [7.16, 8.71, 7.11], [9.95, 2.77, 8.97], [2.51, 2.76, 6.04], [6.3, 3.23, 2.22], [5.32, 5.73, 3.35], [9.68, 3.69, 6.21], [8.39, 4.68, 3.74], [4.27, 8.24, 4.13], [8.37, 6.72, 1.56], [7.76, 6.05, 6.37], [7.25, 2.55, 10.11], [3.05, 6.91, 1.65], [9.62, 9.58, 1.74], [4.82, 3.48, 9.67], [3.07, 0.19, 8.03], [1.73, 9.07, 3.13], [7.05, 1.74, 5.75], [9.51, 0.98, 6.59], [0.6, 6.2, 0.19], [8.79, 0.04, 9.08], [3.67, 3.22, 3.39], [5.02, 0.55, 2.77], [0.91, 0.7, 0.42], [3.01, 5.9, 9.2], [8.46, 1.82, 2.97], [6.06, 0.99, 8.34], [0.46, 8.89, 5.3], [2.54, 7.56, 6.76], [0.84, 3.67, 3.7], [8.23, 5.34, 9.21], [5.0, 4.21, 5.87], [2.14, 8.49, 9.39], [9.81, 7.55, 7.87], [3.11, 0.56, 5.04], [2.01, 3.47, 0.65], [3.7, 0.92, 0.06]]}}, "density": {"method": "The volume that VASP's r²SCAN+rVV10 gave after the learned potential's quench.", "known_error": "It was 4% from the measured density (root mean square) in 45 oxide glasses and dense films.", "g_per_cm3": 3.07}, "thermal_conductivity": {"method": "Calculated by the harmonic theory of Allen and Feldman, in r²SCAN+rVV10 without spin, by our plane-wave PAW DFT code. That relaxed the cell's atoms again at its volume, to 0.003 eV/Å, and found its force constants by perturbation theory, at 500 eV and Γ. They were interpolated to 4×4×4 wavevectors, with the long-ranged forces of the Born charges. A mode's diffusivity sums its couplings to the others by the heat flux, and we gave that sum's delta function a Gaussian's standard deviation of 1.8 meV, which is four spacings of the lower half of the modes. The modes have Bose–Einstein statistics, and the structure is frozen at every temperature. Anharmonicity, the long free paths of sound waves, any electrons' heat and a film's interfaces are left out.", "known_error": "It usually reads low, and it failed its check on films. For about 55 bulk oxide glasses at room temperature, it gave a median 0.8 of the measured value, and 0.65 to 1.1 for eight in ten. About a quarter of those were measured as diffusivities, which we multiplied by our own heat capacities. For 19 oxide and nitride films the median was 0.8 too, but that range was 0.5 to 1.6, and it predicted the changes between one laboratory's films no better than assuming none. In–Zn and In–Ga–Zn oxides read 0.45 to 0.75, and no oxide of Hf or Zr could be checked. Other temperatures are nearly unchecked, and the cold values can be much lower still, as Si₃N₄'s was at 100 K.", "cautions": ["Some of these results are doubtful; see the notes after them."], "at_300_k_w_per_m_k": 1.36, "along_x_y_and_z_at_300_k_w_per_m_k": [1.33, 1.36, 1.4], "by_temperature_w_per_m_k": {"100 K": 0.488, "150 K": 0.803, "200 K": 1.05, "250 K": 1.23, "300 K": 1.36, "400 K": 1.55, "500 K": 1.65, "600 K": 1.72}, "notes_on_the_results": {"cautions": ["In this cell, halving or doubling the Gaussian changes the value at 100 K by 15%."]}}, "dielectric_response": {"method": "Perturbation theory in r²SCAN+rVV10 by our DFT code, on a shifted 2×2×2 mesh, with the ions' part from the harmonic modes at Γ. One soft mode can dominate that part in a cell.", "known_error": "These weren't themselves checked against measurements. In 356 oxide cells both constants were a median 2% above those of a method in VASP, whose static constant erred by about 25% against measured oxides. That one was 1.6 to 1.8 times too high for five of nine films with much La or Zr, and only 0.4 to 0.6 of the four highest measured constants, those of Nb₂O₅, SrTa₂O₆, LaLuO₃ and a bismuth borate.", "electronic_dielectric_constant": 3.93, "static_dielectric_constant": 8.91, "mean_born_charges_e": {"Ca": 2.58, "N": -2.41, "O": -2.05, "Si": 3.29}}, "run_times": ["r²SCAN+rVV10 relaxation, perturbation theory with a field and Allen–Feldman sums in our DFT code (98 atoms): 315 s on 16 vCPUs (AMD EPYC)."]}